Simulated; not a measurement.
{"formula": "LaPtGa", "space_group": "Pnma", "property": "vacancy", "of": {"defect": "La vacancy", "charge": 0}, "method": {"name": "r²SCAN supercell, relaxed in a fixed cell", "program": "our DFT code", "known_error": "In 25 pure metals the vacancy's energy was 0.3 eV from the measured one on average and up to 1.1 eV off; no alloy or metallic compound was checked, and of magnetic compounds only two oxides, whose O vacancies were 0.3 and 0.9 eV too high."}, "notes": ["It is in a supercell of 48 atoms that repeats every 10.7 Å.", "In the compound the chemical potential of La is at most its element's, and wherever it is lower, the vacancy costs less by as much.", "The values leave out spin–orbit coupling."], "caution": "Some of these results are doubtful; see the notes after them.", "structure": {"cell": {"a": 7.28, "b": 4.54, "c": 7.839}, "sites": [["La", "4c", 0.0244, 0.25, 0.1948], ["Pt", "4c", 0.2848, 0.25, 0.9002], ["Ga", "4c", 0.1623, 0.25, 0.5746]], "relaxed_in": "r²SCAN", "starting_structure": "a calculated one from the Materials Project"}, "values": {"formation_energy_with_its_atom_put_in_its_element_eV": 2.96, "the_same_with_no_atom_moved_eV": 3.69, "element_as": "double hcp La (space group P6_3/mmc)", "change_of_net_moment_muB": 0.0}, "ground_state": {"method": "r²SCAN", "program": "our DFT code", "energy_above_hull_meV_per_atom": 0, "magnetic_order": "none"}, "notes_on_the_results": {"notes": ["The energy with no atom moved is rough, since it adds the gain by relaxing as found on the relaxation's coarser k-points.", "Relaxing moves the nearest atoms: 5 Pt by 0.05 Å outwards on average; 6 Ga by between 0.51 Å inwards and 0.05 Å outwards. The distances that shorten by 0.4 Å or more, to under 3.6 Å, are 2 Ga–Ga from 3.48 to 3.01 Å.", "The final run's finer k-points raised the vacancy's energy by 0.13 eV, which is included. A learned potential (PET-OMat) gave DFT its first guess, and found no other low minimum by pushing the atoms around this vacancy. From the undistorted crystal, DFT reached the same energy.", "The remaining notes are on the crystal's structure and ground state.", "Only estimates put some other structures of this formula higher, so one may still be lower. They rest partly on a stored DFT result in ABINIT's r²SCAN, shifted by a fit to the scale of our DFT code's r²SCAN, and partly on a structure that a learned potential relaxed, and DFT didn't."]}, "run_times": {"this_property": ["The learned potential PET-OMat, relaxations of a supercell with a vacancy (47 atoms, 1 defect position): 40 s on 16 vCPUs (AMD EPYC).", "Our DFT code, r²SCAN relaxation in a fixed cell, 3 runs (16 k-points): from 50 s (48 atoms, 5 steps) to 66 s (47 atoms, 7 steps) on 16 vCPUs (AMD EPYC), summing to 2.9 min.", "Our DFT code, r²SCAN single point, 7 runs: from 12 s (12 atoms, 512 k-points) to 2.8 min (47 atoms, 128 k-points) on 16 vCPUs (AMD EPYC), summing to 8.0 min.", "Our DFT code, r²SCAN single point (12 atoms, 64 k-points): 16 s on 4 vCPUs (AMD EPYC).", "Together these used 3.1 vCPU-hours.", "Its runs, timed or not, include those on the perfect crystal, but not any shared ones behind its element's energy."]}}